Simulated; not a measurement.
{"fragment": "Cl", "formula": "Cl", "covered_by": "Cl*, 8 in the cell, or 5.5 a nm²", "face": "θ-CuAl₂(001)", "about": "Part of a network of reactions for the thermal atomic layer deposition of CuAl2 on itself. The slab was cut from the crystal at rev-vdW-DF2's lattice (a = 6.044, c = 4.870 Å), and is 7.1 Å thick, with its lowest 55% of atoms held and Al outermost. In rev-vdW-DF2 it had the lowest surface energy of 29 endings of 9 low-index faces that aren't polar, each in its smallest cell, at chemical potentials midway between those of the film's equilibria with its two neighbouring solids. In rev-vdW-DF2's tests of this slab with Cl, CO and an adatom, a finer k-mesh than the energies' moved an energy of adsorption by up to 0.07 eV (5.8%), a wider cell (where the site was the same) by 0.02 eV (1.8%), and more held layers by 0.10 eV (8.0%), where the percentages are of those energies' mean size. The film is taken to be this form of the crystal, though it may grow in another, or be amorphous.", "method": "Plane-wave PAW DFT in our DFT code. rev-vdW-DF2 made the structures and vibrations, from starts that learned potentials proposed, and r²SCAN+rVV10, optB88-vdW and RPBE are single points on those structures. optB88-vdW is close kin to rev-vdW-DF2, so their agreement shows little. RPBE has no dispersion, so it binds large fragments too weakly, to the slab and to each other. A star marks what is adsorbed. Energies are electronic, with no zero-point energy unless they say so. PET-MAD ran with D3 dispersion. The slab is Al64Cu24, with its lowest 48 atoms held, in a cell of 1.46 nm² by 22.5 Å, with a dipole correction. Its k-mesh is 3×3 for structures and 3×3 for energies, which are extrapolated from a Gaussian smearing of 0.2 eV. Each energy had a search for lower electronic states. rev-vdW-DF2's also tested for a magnet, and the other methods have spin only where it found one. In a bond or a structure the slab's atoms are marked (s) and the layer's (l), and z is from the slab's highest atom under the layer alone. Atoms count as bonded within 1.22 times the sum of their covalent radii plus 0.1 Å, and hollows of different stacking aren't told apart. Wavenumbers are with the slab held still, so by the reduced mass the stretch of a bond to one of its atoms is too low, by up to about half where that atom is much the lighter. The layer is held still too, so the stretch of a heavy atom's bond to one of its light atoms can be several times too low. The layer's copies are spectators, and whatever the equation names is added to them. Every structure has that same count, which stay whole on the slab but are arranged anew, and its energy is taken against the layer alone, as its own search arranged it, which needn't be the lowest way. What is added can squeeze the spectators into the rest of a small cell, which can cost more than on a wide face at this coverage. Only a metal atom that is added, bare or in a complex, may bond to spectators, and not if one of its ligands is their like. Any other bond to one counts as another species, and so as another step. Whether such a layer would form, or last at a process's temperature, isn't tested here.", "the_layer_alone_in_rev-vdW-DF2": {"copies_by_their_bonds": {"Cl to 2 Al": 4, "Cl to 1 Al": 4}}, "known_errors": ["Against 9 binding energies of H, O and small molecules on Ru, Rh and Ir, derived from measurements, the mean absolute error was 0.33 eV (29% of the mean size) in rev-vdW-DF2, 0.49 (43%) in r²SCAN+rVV10, 0.33 (29%) in optB88-vdW and 0.29 (25%) in RPBE. In rev-vdW-DF2, all of them were too strong. RPBE's error is mostly that of NH₃ and two alkanes, which it binds too weakly or not at all. In rev-vdW-DF2, 7 differences between them of over 0.2 eV (0.61 on average) were 25% off, and 100% had the right sign. So rev-vdW-DF2 missed our pass mark (0.2 eV and 25%, with differences under 50% off and 85% right in sign). Trends between faces are barely tested. No measured case had a halogen, a precursor or a large ligand, or was on Mo or a compound.", "That check is of clean faces. Among spectators only two values were checked, water's binding among O on Ru and CO's barrier to burning among O on Rh (with 0.44 of a layer, against the measured 0.5), and the mean absolute error was 0.18 eV (20% of the mean size) in rev-vdW-DF2, 0.33 (37%) in r²SCAN+rVV10, 0.18 (21%) in optB88-vdW and 0.27 (30%) in RPBE. These are too few for a pass.", "A lower arrangement may exist. A fragment that is no step's reactant has seldom had such a start.", "Of 161 random states and tops on covered faces, a search twice as long from another seed found one lower by over 0.1 eV for 29 (18%), by 1.12 eV at most, and only a higher one for 25. It found one for 1 of the 2 that had none.", "In 14 random cases with no spin in the narrower cells, VASP's r²SCAN+rVV10 gave the saddles' heights over their two ends within 0.008 eV of this program's on average (1.0% of their mean size), and 0.04 eV at worst."], "search": "The learned potential PET-MAD relaxed 64 starts, and then 32 changes to the lowest. Another learned potential relaxed the lowest again. DFT relaxed 5 of the proposed structures.", "reaction": "Cl(g) → Cl*", "its_energy_eV": {"covered": {"rev-vdW-DF2": -3.43, "r²SCAN+rVV10": -3.42, "optB88-vdW": -3.44, "RPBE": -2.85, "range": "0.59 eV, 18% of their mean size (0.02 eV without RPBE)", "signs": "agree"}, "clean": {"rev-vdW-DF2": -3.9, "r²SCAN+rVV10": -3.91, "optB88-vdW": -3.94, "RPBE": -3.58}}, "rise_from_the_clean_face_eV": {"rev-vdW-DF2": 0.47, "r²SCAN+rVV10": 0.49, "optB88-vdW": 0.5, "RPBE": 0.73, "range": "0.26 eV, 47% of their mean size (0.03 eV without RPBE)", "signs": "agree"}, "in_rev-vdW-DF2": {"bonded": "Cl to 2 Al", "bonded_on_the_clean_face": "Cl to 1 Al", "bonds_to_the_slab_Å": {"Cl1–Al(s)": [2.34, 2.49]}, "bader_charge_e": -0.82, "work_function_eV": {"the_layer_alone": 5.16, "with_it": 5.18}, "wavenumbers_cm-1": "102 120 234", "to_the_nearest_spectators_Å": ["Cl1–Cl(l) 3.31", "Cl1–Cl(l) 3.54", "Cl1–Cl(l) 3.58"], "structure_Å": "Cl1 0.00 0.00 1.76; Al(s) 1.49 0.13 -0.05; Al(s) -1.10 -0.83 -0.32; Cl(l) 2.94 1.47 1.35; Cl(l) 1.65 -3.13 1.91; Cl(l) -2.09 -2.89 2.05"}, "run_times": ["a search for a fragment's layers with the learned potential PET-MAD (108 atoms): 1,717 s on 16 vCPUs (AMD EPYC).", "anneals by molecular dynamics, and relaxations with a learned potential, and not DFT (96 atoms): 93 s on one shared H100.", "relaxations with a learned potential, and not DFT, 2 runs (96 to 97 atoms): 1 to 2 s each on one shared H100.", "rev-vdW-DF2 relaxation of a slab in our DFT code, 10 runs (96 to 97 atoms): 94 to 440 s each on 16 vCPUs (AMD EPYC, Intel Xeon).", "rev-vdW-DF2 single point on a slab in our DFT code, with a search for lower electronic states, 3 runs (96 to 97 atoms): 35 to 719 s each on 16 vCPUs (AMD EPYC, Intel Xeon).", "a search for a fragment's poses with the learned potential PET-MAD (89 atoms): 58 s on 16 vCPUs (AMD EPYC).", "a search for a fragment's poses among spectators with the learned potential PET-MAD (97 atoms): 360 s on 16 vCPUs (Intel Xeon).", "r²SCAN+rVV10 single point on a slab in our DFT code, with a search for lower electronic states, 2 runs (96 to 97 atoms): 163 to 391 s each on 16 vCPUs (AMD EPYC, Intel Xeon).", "optB88-vdW single point on a slab in our DFT code, with a search for lower electronic states, 2 runs (96 to 97 atoms): 50 to 232 s each on 16 vCPUs (AMD EPYC, Intel Xeon).", "RPBE single point on a slab in our DFT code, with a search for lower electronic states, 2 runs (96 to 97 atoms): 39 to 40 s each on 16 vCPUs (AMD EPYC).", "rev-vdW-DF2 force constants of an adsorbate by finite differences in our DFT code (97 atoms): 171 s on 16 vCPUs (AMD EPYC)."]}